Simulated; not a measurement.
{"material": "amorphous SiO₂/largely crystalline HfO₂ with an oxide layer of 50% Tm and 50% Zr", "family": "dipole layers between amorphous silica and largely crystalline hafnia", "design": {"dopant": "Tm", "codopant": "Zr", "share": 50}, "added_cations_1e14_per_cm2": {"Tm": 3.63, "Zr": 3.63}, "method": "Learned potentials made this structure. NEP89 quenched the two films, and PET-MAD relaxed them, and then, with every mass set to 25 u, melted the middle of the stack at 5000 K, held it at 3200 K for 4.5 ps, cooled it to 1400 K in 9 ps and then to 100 K, and relaxed it. r²SCAN in our DFT code at 500 eV (PAW, Γ point, dipole correction) then relaxed it for up to 12 steps, towards 0.12 eV/Å. Atoms tagged 0 stayed where the potentials put them, and those tagged 2 moved as one body. The undoped stacks' and crystalline oxides' values were calculated beforehand in our DFT code, with the same PAW files. A threshold shift is the vacuum step of a blank, which is the same stack with a layer of HfO₂, less this stack's. The learned potential is poor for open 4f shells, so it melted Lu in place of Tm, and only the DFT relaxation tells the two apart. There Tm is trivalent, with its 4f electrons held in the core, so their levels are left out of the gap.", "check_against_measurements": "This method missed its check: for six elements, differences between mean shifts were 0.32 V off, where 0.25 was allowed and predicting no change gives 0.44. That supports a large change's direction, and not its size. The other quantities are unchecked. No measured shift was compared for Tm. No measured shift was compared for Zr.", "limits": "There is no silicon channel, gate metal or fixed charge, and the layer was put at the interface by hand. The potentials have no explicit long-range electrostatics. PET-MAD's energies favour large dipoles more than r²SCAN's do, so it probably exaggerates differences between layers. The slab's free faces can set its gap. The melt's height is fixed by an assumed volume for each oxide, which the added thickness mostly repeats.", "note": "This is one small glass. Its step scatters from glass to glass by 0.6 to 1.2 V, depending on the layer, so only the mean of many is a prediction. A state's shares are as our DFT code divides it among the atoms, and another division would give other shares.", "caution": "Some of these results are doubtful; see the notes after them.", "zero_of_the_shifts": "The blank only adds HfO₂ to HfO₂, which should shift nothing, yet its vacuum step lies 0.26 ± 0.05 V from that of the stack with no layer, for an unknown cause. So the zero of these shifts is unsure by about that much, and those from the blank were mostly more negative than the measured ones. This layer's mean shift is negative from the blank and positive from the stack with no layer, so the calculation doesn't show which way it moves a threshold.", "threshold_shift_of_all_cells_V": {"mean": -0.135, "standard_error": 0.071, "cells": 128, "mean_from_the_stack_with_no_layer": 0.13}, "r2SCAN": {"vacuum_step_hafnia_less_silica_eV": -2.213, "slab_gap_eV": 3.839, "highest_filled_state_shares": {"Si": 0.02, "O": 0.94, "Hf": 0.0, "Zr": 0.02, "Tm": 0.01}, "lowest_empty_state_shares": {"Si": 0.0, "O": 0.4, "Hf": 0.6, "Zr": 0.0, "Tm": 0.0}, "threshold_shift_V": 0.608, "largest_force_left_eV_per_angstrom": 0.191, "dopants": {"Tm": {"effective_coordination_number": 5.24, "oxygen_bond_angstrom": 2.231, "share_of_its_oxygens_on_Si": 0.43, "share_of_its_oxygens_on_Hf": 0.65}, "Zr": {"effective_coordination_number": 4.42, "oxygen_bond_angstrom": 2.028, "share_of_its_oxygens_on_Si": 0.53, "share_of_its_oxygens_on_Hf": 0.35}}, "Si_O_Si_bridges": 39, "oxygens_on_one_Si": 18, "O_O_bonds": 0}, "structure_from_the_learned_potentials": {"cell_angstrom": [10.5, 10.5, 29.0], "elements": "Si Si O O Si O O Si O Si Si Si O O O O Si Si O O O O Si O O O O O Si O Si O O O O O Si O Si O Si O O O O O O O O O Si O Si Si Si Si O Si O O O O O Si Si O O O O O O Si O Hf O Hf O O O O O O O O O Hf O Hf Hf O O O O O O Hf Hf O Hf Hf O O O O O O Hf Hf O Hf Hf Hf O O Hf O Hf O O Hf O Hf O O Hf Hf O Hf O O O O O O Hf O O O O Hf O Hf O O Zr O O O Tm O O Zr Tm O Zr O O O O O Tm Zr O O Tm O", "tags": "0110000100011010001011010101101001010110101110000001011100011110110101012221211111212112122112121111211222211121222122222222121122211122112211111111111111111111111111", "positions_angstrom": [[4.136, 7.156, 6.218], [4.983, 0.076, 14.988], [7.823, 3.014, 11.113], [8.192, 3.64, 8.536], [0.783, 10.255, 5.87], [3.46, 0.611, 8.902], [5.888, 6.121, 8.436], [5.516, 6.253, 11.32], [10.328, 5.417, 7.815], [1.398, 2.364, 6.363], [1.23, 7.497, 5.789], [7.867, 6.142, 16.475], [3.546, 9.934, 14.577], [1.045, 3.868, 5.939], [2.994, 2.881, 10.174], [9.166, 0.664, 8.735], [3.33, 0.616, 7.294], [4.938, 7.411, 8.833], [4.924, 6.311, 12.806], [4.761, 0.127, 6.755], [1.154, 8.795, 14.151], [1.549, 3.726, 16.752], [5.347, 4.935, 7.414], [3.042, 0.676, 11.674], [4.253, 4.158, 8.324], [7.16, 6.675, 11.146], [7.31, 9.97, 6.971], [1.206, 6.644, 9.903], [8.75, 6.624, 10.694], [4.71, 5.647, 6.099], [8.791, 3.634, 10.033], [0.608, 2.029, 7.744], [0.932, 1.259, 5.234], [1.159, 0.802, 9.984], [3.703, 7.352, 7.777], [1.805, 2.203, 14.721], [5.804, 9.42, 7.039], [5.041, 4.806, 10.726], [0.974, 3.51, 15.203], [8.168, 1.87, 6.589], [10.498, 1.519, 9.146], [9.794, 10.191, 6.466], [5.484, 2.351, 10.308], [4.799, 1.603, 14.452], [1.814, 6.513, 12.581], [0.265, 6.257, 5.346], [1.03, 7.616, 7.418], [5.348, 8.243, 5.971], [2.071, 10.156, 6.888], [5.714, 8.797, 8.543], [7.937, 3.423, 6.963], [10.149, 2.793, 10.04], [8.584, 0.428, 7.213], [2.732, 1.249, 10.219], [4.448, 3.559, 9.87], [1.027, 7.282, 11.408], [6.418, 3.913, 6.786], [10.377, 4.962, 6.252], [2.784, 7.264, 5.361], [4.68, 7.334, 10.41], [9.851, 7.141, 11.862], [9.165, 5.092, 10.542], [5.947, 3.235, 12.826], [0.256, 6.779, 8.583], [5.479, 3.088, 14.358], [1.258, 4.916, 14.438], [2.973, 2.084, 6.665], [9.316, 7.324, 9.292], [0.846, 8.879, 5.019], [7.252, 5.15, 17.68], [8.918, 4.305, 6.008], [6.496, 2.262, 11.621], [3.492, 0.297, 23.917], [10.112, 7.295, 22.454], [5.978, 2.045, 22.154], [8.483, 5.551, 19.827], [5.976, 5.544, 22.161], [4.259, 7.26, 20.275], [1.694, 5.864, 18.801], [7.289, 3.842, 19.97], [7.247, 7.236, 19.743], [6.325, 9.718, 14.724], [0.727, 9.043, 22.161], [9.842, 3.748, 20.325], [0.725, 5.546, 22.167], [0.199, 7.242, 18.178], [6.921, 0.844, 12.224], [2.199, 2.046, 23.546], [7.777, 8.959, 16.023], [8.741, 3.794, 23.922], [8.702, 2.05, 21.958], [7.046, 9.313, 18.0], [7.026, 2.057, 18.09], [3.454, 2.052, 21.962], [4.622, 0.349, 20.237], [10.112, 3.795, 22.451], [3.162, 2.034, 19.909], [4.503, 9.073, 18.337], [0.702, 3.853, 18.609], [8.482, 2.051, 19.808], [5.977, 9.044, 22.158], [8.416, 0.491, 15.659], [9.624, 2.3, 18.114], [3.453, 9.043, 21.965], [3.49, 3.794, 23.92], [8.699, 5.544, 21.965], [2.198, 5.544, 23.55], [3.313, 9.091, 19.902], [4.912, 0.399, 16.595], [8.383, 9.062, 19.748], [2.198, 9.043, 23.549], [0.782, 0.063, 18.678], [8.741, 0.298, 23.912], [8.739, 7.295, 23.924], [7.447, 9.043, 23.546], [9.772, 7.297, 20.215], [10.115, 0.295, 22.445], [6.3, 3.794, 23.971], [3.449, 5.544, 21.964], [7.449, 2.046, 23.542], [3.489, 7.294, 23.919], [4.865, 0.296, 22.447], [6.302, 0.297, 23.972], [1.049, 3.793, 23.978], [3.32, 5.436, 19.851], [7.447, 5.544, 23.549], [1.818, 10.386, 16.878], [5.744, 0.34, 18.476], [1.052, 0.296, 23.972], [1.049, 7.297, 23.981], [6.299, 7.295, 23.974], [7.31, 0.322, 19.972], [9.75, 9.265, 18.263], [4.403, 2.233, 18.27], [4.861, 3.794, 22.446], [8.701, 9.041, 21.963], [4.646, 3.76, 20.306], [8.762, 7.339, 17.193], [0.727, 2.047, 22.158], [4.862, 7.293, 22.448], [6.581, 7.178, 16.192], [5.831, 3.767, 18.568], [9.89, 3.114, 15.328], [9.794, 5.337, 18.313], [3.316, 5.765, 13.92], [1.365, 8.84, 11.403], [0.802, 7.357, 16.299], [4.31, 4.148, 14.725], [2.887, 1.73, 16.447], [8.702, 5.646, 15.228], [3.421, 7.067, 15.32], [2.294, 8.693, 15.7], [5.717, 7.322, 18.221], [1.71, 1.924, 18.45], [8.39, 2.348, 16.299], [4.637, 5.408, 18.31], [2.119, 0.248, 20.201], [2.108, 3.76, 20.107], [8.835, 8.52, 14.442], [1.658, 8.608, 18.896], [8.39, 10.466, 13.426], [1.539, 10.291, 12.74], [9.854, 0.396, 20.257], [6.716, 3.104, 15.436], [10.325, 6.812, 14.351], [10.261, 0.477, 12.781]]}, "structure_after_r2SCAN": {"cell_angstrom": [10.5, 10.5, 29.0], "elements": "Si Si O O Si O O Si O Si Si Si O O O O Si Si O O O O Si O O O O O Si O Si O O O O O Si O Si O Si O O O O O O O O O Si O Si Si Si Si O Si O O O O O Si Si O O O O O O Si O Hf O Hf O O O O O O O O O Hf O Hf Hf O O O O O O Hf Hf O Hf Hf O O O O O O Hf Hf O Hf Hf Hf O O Hf O Hf O O Hf O Hf O O Hf Hf O Hf O O O O O O Hf O O O O Hf O Hf O O Zr O O O Tm O O Zr Tm O Zr O O O O O Tm Zr O O Tm O", "tags": "0110000100011010001011010101101001010110101110000001011100011110110101012221211111212112122112121111211222211121222122222222121122211122112211111111111111111111111111", "positions_angstrom": [[4.136, 7.156, 6.218], [4.429, -0.206, 14.486], [7.79, 2.948, 11.095], [8.192, 3.64, 8.536], [0.783, 10.255, 5.87], [3.46, 0.611, 8.902], [5.888, 6.121, 8.436], [5.475, 6.237, 11.296], [10.328, 5.417, 7.815], [1.398, 2.364, 6.363], [1.23, 7.497, 5.789], [7.339, 5.745, 15.992], [2.88, 9.853, 14.204], [1.045, 3.868, 5.939], [2.962, 2.881, 10.174], [9.166, 0.664, 8.735], [3.33, 0.616, 7.294], [4.938, 7.411, 8.833], [4.879, 6.296, 12.792], [4.761, 0.127, 6.755], [0.566, 8.701, 13.819], [0.942, 3.238, 16.176], [5.347, 4.935, 7.414], [2.981, 0.665, 11.659], [4.253, 4.158, 8.324], [7.108, 6.665, 11.084], [7.31, 9.97, 6.971], [1.176, 6.592, 9.892], [8.688, 6.6, 10.591], [4.71, 5.647, 6.099], [8.768, 3.598, 10.035], [0.608, 2.029, 7.744], [0.932, 1.259, 5.234], [1.142, 0.793, 9.975], [3.703, 7.352, 7.777], [1.261, 1.804, 14.118], [5.804, 9.42, 7.039], [4.976, 4.78, 10.756], [0.368, 3.105, 14.609], [8.168, 1.87, 6.589], [10.491, 1.524, 9.139], [9.794, 10.191, 6.466], [5.462, 2.347, 10.19], [4.408, 1.347, 14.018], [1.706, 6.458, 12.495], [0.265, 6.257, 5.346], [1.03, 7.616, 7.418], [5.348, 8.243, 5.971], [2.071, 10.156, 6.888], [5.714, 8.797, 8.543], [7.937, 3.423, 6.963], [10.146, 2.796, 10.044], [8.584, 0.428, 7.213], [2.715, 1.241, 10.204], [4.41, 3.553, 9.846], [0.969, 7.315, 11.346], [6.418, 3.913, 6.786], [10.377, 4.962, 6.252], [2.784, 7.264, 5.361], [4.639, 7.32, 10.403], [9.778, 7.165, 11.74], [9.098, 5.066, 10.561], [5.898, 3.042, 12.784], [0.256, 6.779, 8.583], [5.05, 2.836, 14.132], [0.57, 4.537, 13.914], [2.973, 2.084, 6.665], [9.275, 7.306, 9.22], [0.846, 8.879, 5.019], [6.697, 4.861, 17.27], [8.918, 4.305, 6.008], [6.445, 2.167, 11.499], [2.871, -0.136, 23.364], [9.491, 6.862, 21.901], [5.357, 1.612, 21.601], [7.859, 5.108, 19.248], [5.354, 5.111, 21.608], [3.665, 6.823, 19.701], [1.119, 5.418, 18.245], [6.69, 3.395, 19.378], [6.614, 6.807, 19.216], [5.605, 9.27, 14.13], [0.105, 8.61, 21.608], [9.247, 3.312, 19.759], [0.103, 5.113, 21.614], [-0.388, 6.831, 17.663], [6.766, 0.678, 11.95], [1.578, 1.613, 22.993], [7.028, 8.543, 15.383], [8.119, 3.361, 23.369], [8.08, 1.617, 21.405], [6.46, 8.85, 17.428], [6.489, 1.541, 17.634], [2.833, 1.619, 21.409], [4.036, -0.074, 19.701], [9.49, 3.362, 21.898], [2.602, 1.633, 19.361], [3.904, 8.665, 17.783], [0.137, 3.456, 18.082], [7.884, 1.595, 19.281], [5.355, 8.611, 21.605], [7.782, 0.074, 15.125], [9.051, 1.833, 17.564], [2.831, 8.61, 21.412], [2.869, 3.361, 23.367], [8.077, 5.111, 21.412], [1.577, 5.111, 22.997], [2.727, 8.664, 19.348], [4.424, 0.018, 16.094], [7.752, 8.562, 19.196], [1.576, 8.61, 22.996], [0.186, -0.321, 18.216], [8.119, -0.136, 23.359], [8.118, 6.862, 23.371], [6.826, 8.61, 22.993], [9.163, 6.838, 19.675], [9.494, -0.138, 21.892], [5.678, 3.36, 23.418], [2.828, 5.111, 21.411], [6.828, 1.613, 22.989], [2.868, 6.861, 23.366], [4.243, -0.138, 21.894], [5.68, -0.136, 23.419], [0.428, 3.36, 23.425], [2.765, 4.987, 19.284], [6.826, 5.11, 22.996], [1.21, 10.067, 16.419], [5.19, -0.12, 17.966], [0.43, -0.137, 23.419], [0.428, 6.864, 23.428], [5.678, 6.862, 23.421], [6.733, -0.176, 19.472], [9.204, 8.831, 17.829], [3.816, 1.823, 17.702], [4.24, 3.361, 21.893], [8.08, 8.608, 21.41], [4.067, 3.324, 19.737], [8.205, 6.965, 16.676], [0.106, 1.614, 21.605], [4.24, 6.86, 21.895], [6.019, 6.699, 15.623], [5.292, 3.319, 17.888], [9.303, 2.594, 14.767], [9.215, 4.909, 17.758], [3.183, 5.69, 13.67], [1.375, 8.834, 11.264], [0.307, 6.962, 15.811], [3.836, 3.879, 14.326], [2.309, 1.346, 15.943], [8.178, 5.172, 14.788], [3.085, 6.912, 15.149], [1.691, 8.407, 15.32], [5.091, 6.867, 17.636], [1.125, 1.541, 17.961], [7.854, 1.891, 15.844], [4.044, 4.936, 17.716], [1.553, -0.174, 19.677], [1.528, 3.353, 19.584], [8.263, 8.087, 13.982], [1.086, 8.188, 18.347], [8.227, 10.074, 12.93], [1.309, 10.365, 12.582], [9.287, 0.041, 19.747], [5.999, 2.873, 15.484], [9.81, 6.386, 13.959], [9.97, 0.391, 12.362]]}, "notes_on_the_results": {"known_limit": "Where our DFT code holds a lanthanide's 4f shell in the core, it uses pslibrary's PAW files with an added f projector. That projector was set by agreement with VASP, so a repeat in VASP isn't wholly independent. "}, "run_times": ["melt and quench of 2 cells with the learned potential PET-MAD, 64 runs (166 atoms): 2,627 to 6,850 s each on 4 vCPUs (AMD EPYC, Intel Xeon).", "r²SCAN relaxation in our DFT code, 128 runs (166 atoms): 137 to 1,995 s each on 16 vCPUs (AMD EPYC, Intel Xeon).", "HSE06 single point in our DFT code, 4 runs (166 atoms): 693 to 1,357 s each on 16 vCPUs (AMD EPYC, Intel Xeon)."]}